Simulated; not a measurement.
{"formula": "Cs2SiAs2", "space_group": "Ibam", "property": "electronic permittivity and Born charges", "method": {"name": "HSE06 perturbation theory, with the ions held, on the structure from r²SCAN+rVV10", "program": "dft", "known_error": "In our tests of HSE06 on 19 crystals without moments, the electronic permittivity was typically 2% from the measured one, and at worst 35% too low."}, "notes": ["The indices and the reflectance, at normal incidence, hold well below the gap and above the vibrations, and the polarisability is by Clausius and Mossotti's relation. A single permittivity is a mean over directions, and the single index and the reflectance follow from the mean electronic permittivity. The principal indices are listed lowest first, and the birefringence is their spread.", "Tensors have x along a and y in the plane of a and b, and a Born tensor is that of the atom at its site's listed position, with a row for each direction of the field.", "The structure's stability wasn't tested in HSE06.", "The remaining notes are on the crystal's structure and ground state.", "The gap in r²SCAN+rVV10 is typically 20 to 30% too narrow, by our tests."], "caution": "Some of these results are doubtful; see the notes after them.", "values": {"electronic_permittivity": 5.47, "refractive_index": 2.34, "principal_refractive_indices": [2.16, 2.173, 2.652], "birefringence": 0.492, "reflectance_below_the_gap": 0.161, "electronic_polarisability_Å3_per_formula_unit": 25.0, "electronic_permittivity_tensor": [[4.72, 0, 0], [0, 4.67, 0], [0, 0, 7.03]], "born_charges_e": [{"site": "Cs", "mean": 1.31, "tensor": [[1.36, 0.37, 0], [0.26, 1.28, 0], [0, 0, 1.29]]}, {"site": "Si", "mean": 1.68, "tensor": [[0.55, 0, 0], [0, 0.63, 0], [0, 0, 3.85]]}, {"site": "As", "mean": -2.15, "tensor": [[-1.63, -0.46, 0], [-0.47, -1.59, 0], [0, 0, -3.22]]}]}, "structure": {"cell": {"a": 7.54, "b": 14.451, "c": 6.415}, "sites": [["Cs", "8j", 0.163, 0.3531, 0], ["Si", "4a", 0, 0, 0.25], ["As", "8j", 0.1564, 0.0911, 0]], "relaxed_in": "r²SCAN+rVV10", "starting_structure": "a measured one from the Crystallography Open Database"}, "ground_state": {"method": "r²SCAN+rVV10", "program": "dft", "energy_above_hull_meV_per_atom": 0, "magnetic_order": "none"}, "notes_on_the_results": {"notes": ["Those differ slightly, which adds to the error of any difference between the runs, and can by itself fail a check.", "The field's k-mesh was a little too coarse. So HSE06's response is corrected by two thirds of the change that r²SCAN shows from that mesh to a converged one, since HSE06's electronic permittivity changed by about that share in our tests. Uncorrected, the mean electronic permittivity is 5.33.", "Where the gap without exact exchange is narrow or closed, as it is here, HSE06's electronic permittivity can be far off."]}, "run_times": {"this_property": ["HSE06 single point (10 atoms, 16 k-points): 11 s on 16 vCPUs (AMD EPYC).", "HSE06 DFPT permittivity and Born charges with their ground state (10 atoms, 16 k-points): 19 min on 16 vCPUs (AMD EPYC).", "r²SCAN DFPT permittivity and Born charges with their ground state (10 atoms, 16 k-points): 2.8 min on 4 vCPUs (AMD EPYC).", "r²SCAN DFPT permittivity and Born charges with their ground state (10 atoms, 48 k-points, further k-points of its own for the field's response): 22 s on 16 vCPUs (AMD EPYC).", "Together these used 5.4 vCPU-hours."]}}